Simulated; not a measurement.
{"series": "The ions of YEt2X, in the gas", "what_changes": "the ligand X", "about": "These values are gathered from the members' own records, and the series may have further members that aren't given here. A pair of members is compared in the methods that have both. The methods disagree on it if two put it in opposite orders, each by more than any stated margin, and it's otherwise too close to tell if one is within that margin. Signs are counted likewise. A percentage is null where the mean size is within the margin. Agreement between methods doesn't show that they're right.", "quantities": [{"quantity": "the vertical ionisation energy, in eV", "methods_and_checks": ["Single points in PySCF, in a triple-zeta basis with diffuse functions (quadruple zeta for CCSD(T)), on ωB97X-D3(BJ) structures, with a shared spin–orbit shift and, unless the value is vertical, zero-point energy. A member may never have been made. The check that follows covers only the members that are marked as within it. On 24 measured vertical ionisation energies of transition metals' compounds (d⁰ and d¹⁰ halides and oxides, metallocenes and two carbonyls), ωB97M-V is off by a mean of 0.22 eV (2.3%), which passes the limit of 5% that was set beforehand, as do its trends."], "members": [{"member": "YHEt2 (X = H)", "note": "YHEt2 has 2 further Y–C contacts at a bonding distance (2.70 Å) and 2 further Y–H contacts at a bonding distance (2.35, 2.36 Å).", "ωB97M-V": 8.19, "PBE0-D3(BJ)": 7.85, "r²SCAN-D4": 7.68, "B2GP-PLYP-D3(BJ)": 8.0, "CCSD(T)": 8.17}, {"member": "YEt2(NH2) (X = NH2, amido)", "note": "YEt2(NH2) has 2 further Y–C contacts at a bonding distance (2.71 Å) and 2 further Y–H contacts at a bonding distance (2.39 Å).", "ωB97M-V": 7.85, "PBE0-D3(BJ)": 7.48, "r²SCAN-D4": 7.29, "B2GP-PLYP-D3(BJ)": 7.64, "CCSD(T)": 7.82}, {"member": "YEt2(OH) (X = OH, hydroxo)", "note": "YEt2(OH) has 2 further Y–C contacts at a bonding distance (2.73 Å) and 2 further Y–H contacts at a bonding distance (2.36 Å).", "ωB97M-V": 7.86, "PBE0-D3(BJ)": 7.5, "r²SCAN-D4": 7.3, "B2GP-PLYP-D3(BJ)": 7.66, "CCSD(T)": 7.83}], "agreement": {"margin": 0.05, "all methods": {"on_each_member's_sign": {"agree": 3, "disagree": 0}, "on_each_pair's_order": {"agree": 2, "disagree": 0, "too_close_to_tell": 1}}, "PBE0-D3(BJ) against ωB97M-V": {"on_each_member's_sign": {"agree": 3, "disagree": 0}, "on_each_pair's_order": {"agree": 2, "disagree": 0, "too_close_to_tell": 1}, "mean_difference": -0.357, "mean_absolute_difference_as_percent_of_the_mean_size": 4.5, "mean_absolute_difference_in_changes_between_members_as_percent_of_their_mean_size": 8.8}, "r²SCAN-D4 against ωB97M-V": {"on_each_member's_sign": {"agree": 3, "disagree": 0}, "on_each_pair's_order": {"agree": 2, "disagree": 0, "too_close_to_tell": 1}, "mean_difference": -0.543, "mean_absolute_difference_as_percent_of_the_mean_size": 6.8, "mean_absolute_difference_in_changes_between_members_as_percent_of_their_mean_size": 14.7}, "B2GP-PLYP-D3(BJ) against ωB97M-V": {"on_each_member's_sign": {"agree": 3, "disagree": 0}, "on_each_pair's_order": {"agree": 2, "disagree": 0, "too_close_to_tell": 1}, "mean_difference": -0.2, "mean_absolute_difference_as_percent_of_the_mean_size": 2.5, "mean_absolute_difference_in_changes_between_members_as_percent_of_their_mean_size": 5.9}, "CCSD(T) against ωB97M-V": {"on_each_member's_sign": {"agree": 3, "disagree": 0}, "on_each_pair's_order": {"agree": 2, "disagree": 0, "too_close_to_tell": 1}, "mean_difference": -0.0267, "mean_absolute_difference_as_percent_of_the_mean_size": 0.3, "mean_absolute_difference_in_changes_between_members_as_percent_of_their_mean_size": 2.9}}}, {"quantity": "the adiabatic ionisation energy, in eV", "methods_and_checks": ["Single points in PySCF, in a triple-zeta basis with diffuse functions (quadruple zeta for CCSD(T)), on ωB97X-D3(BJ) structures, with a shared spin–orbit shift and, unless the value is vertical, zero-point energy. A member may never have been made. Each ion has the lowest form that any start reached. Other isomers weren't searched for, and may lie lower. The check that follows covers only the members that are marked as within it. On 23 measured adiabatic ionisation energies of transition metals' compounds (small oxides, carbonyls, Cp compounds and three monofluorides), ωB97M-V is off by a mean of 0.22 eV (2.9%), which passes the limit of 5% that was set beforehand, as do its trends."], "members": [{"member": "YHEt2 (X = H)", "note": "YHEt2 has 2 further Y–C contacts at a bonding distance (2.70 Å) and 2 further Y–H contacts at a bonding distance (2.35, 2.36 Å). YHEt2⁺ has 1 new Y–H contact at a bonding distance (2.53 Å). So this value isn't comparable with an intact ion's.", "ωB97M-V": 7.32, "PBE0-D3(BJ)": 7.18, "r²SCAN-D4": 7.07, "B2GP-PLYP-D3(BJ)": 7.23, "CCSD(T)": 7.33}, {"member": "YEt2(NH2) (X = NH2, amido)", "note": "YEt2(NH2) has 2 further Y–C contacts at a bonding distance (2.71 Å) and 2 further Y–H contacts at a bonding distance (2.39 Å).", "ωB97M-V": 7.03, "PBE0-D3(BJ)": 6.86, "r²SCAN-D4": 6.74, "B2GP-PLYP-D3(BJ)": 6.95, "CCSD(T)": 7.07}, {"member": "YEt2(OH) (X = OH, hydroxo)", "note": "YEt2(OH) has 2 further Y–C contacts at a bonding distance (2.73 Å) and 2 further Y–H contacts at a bonding distance (2.36 Å).", "ωB97M-V": 7.05, "PBE0-D3(BJ)": 6.89, "r²SCAN-D4": 6.77, "B2GP-PLYP-D3(BJ)": 6.97, "CCSD(T)": 7.08}], "agreement": {"margin": 0.05, "all methods": {"on_each_member's_sign": {"agree": 3, "disagree": 0}, "on_each_pair's_order": {"agree": 2, "disagree": 0, "too_close_to_tell": 1}}, "PBE0-D3(BJ) against ωB97M-V": {"on_each_member's_sign": {"agree": 3, "disagree": 0}, "on_each_pair's_order": {"agree": 2, "disagree": 0, "too_close_to_tell": 1}, "mean_difference": -0.157, "mean_absolute_difference_as_percent_of_the_mean_size": 2.2, "mean_absolute_difference_in_changes_between_members_as_percent_of_their_mean_size": 10.3}, "r²SCAN-D4 against ωB97M-V": {"on_each_member's_sign": {"agree": 3, "disagree": 0}, "on_each_pair's_order": {"agree": 2, "disagree": 0, "too_close_to_tell": 1}, "mean_difference": -0.273, "mean_absolute_difference_as_percent_of_the_mean_size": 3.8, "mean_absolute_difference_in_changes_between_members_as_percent_of_their_mean_size": 13.8}, "B2GP-PLYP-D3(BJ) against ωB97M-V": {"on_each_member's_sign": {"agree": 3, "disagree": 0}, "on_each_pair's_order": {"agree": 2, "disagree": 0, "too_close_to_tell": 1}, "mean_difference": -0.0833, "mean_absolute_difference_as_percent_of_the_mean_size": 1.2, "mean_absolute_difference_in_changes_between_members_as_percent_of_their_mean_size": 3.4}, "CCSD(T) against ωB97M-V": {"on_each_member's_sign": {"agree": 3, "disagree": 0}, "on_each_pair's_order": {"agree": 2, "disagree": 0, "too_close_to_tell": 1}, "mean_difference": 0.0267, "mean_absolute_difference_as_percent_of_the_mean_size": 0.4, "mean_absolute_difference_in_changes_between_members_as_percent_of_their_mean_size": 10.3}}}, {"quantity": "the adiabatic electron affinity, in eV", "methods_and_checks": ["Single points in PySCF, in a triple-zeta basis with diffuse functions (quadruple zeta for CCSD(T)), on ωB97X-D3(BJ) structures, with a shared spin–orbit shift and, unless the value is vertical, zero-point energy. A member may never have been made. Each ion has the lowest form that any start reached. Other isomers weren't searched for, and may lie lower. The check that follows covers only the members that are marked as within it. On 36 measured adiabatic electron affinities of transition metals' compounds (mostly oxides and carbonyls, with only two halides), ωB97M-V is off by a mean of 0.20 eV (9.8%), which passes the limit of 12% that was set beforehand, as do its trends."], "members": [{"member": "YHEt2 (X = H)", "note": "YHEt2 has 2 further Y–C contacts at a bonding distance (2.70 Å) and 2 further Y–H contacts at a bonding distance (2.35, 2.36 Å). YHEt2⁻ has 2 stretched or broken Y–H bonds (3.21, 3.45 Å). So this value isn't comparable with an intact ion's.", "ωB97M-V": 0.4, "PBE0-D3(BJ)": 0.55, "r²SCAN-D4": 0.54, "B2GP-PLYP-D3(BJ)": 0.53, "CCSD(T)": 0.61}, {"member": "YEt2(NH2) (X = NH2, amido)", "note": "YEt2(NH2) has 2 further Y–C contacts at a bonding distance (2.71 Å) and 2 further Y–H contacts at a bonding distance (2.39 Å). YEt2(NH2)⁻ has 2 stretched or broken Y–H bonds (3.41, 3.49 Å). So this value isn't comparable with an intact ion's.", "ωB97M-V": 0.28, "PBE0-D3(BJ)": 0.43, "r²SCAN-D4": 0.41, "B2GP-PLYP-D3(BJ)": 0.41, "CCSD(T)": 0.49}, {"member": "YEt2(OH) (X = OH, hydroxo)", "note": "YEt2(OH) has 2 further Y–C contacts at a bonding distance (2.73 Å) and 2 further Y–H contacts at a bonding distance (2.36 Å). YEt2(OH)⁻ has 2 stretched or broken Y–H bonds (3.42 Å). So this value isn't comparable with an intact ion's.", "ωB97M-V": 0.31, "PBE0-D3(BJ)": 0.48, "r²SCAN-D4": 0.46, "B2GP-PLYP-D3(BJ)": 0.45, "CCSD(T)": 0.53}], "agreement": {"margin": 0.05, "all methods": {"on_each_member's_sign": {"agree": 3, "disagree": 0}, "on_each_pair's_order": {"agree": 2, "disagree": 0, "too_close_to_tell": 1}}, "PBE0-D3(BJ) against ωB97M-V": {"on_each_member's_sign": {"agree": 3, "disagree": 0}, "on_each_pair's_order": {"agree": 2, "disagree": 0, "too_close_to_tell": 1}, "mean_difference": 0.157, "mean_absolute_difference_as_percent_of_the_mean_size": 47.5, "mean_absolute_difference_in_changes_between_members_as_percent_of_their_mean_size": 16.7}, "r²SCAN-D4 against ωB97M-V": {"on_each_member's_sign": {"agree": 3, "disagree": 0}, "on_each_pair's_order": {"agree": 2, "disagree": 0, "too_close_to_tell": 1}, "mean_difference": 0.14, "mean_absolute_difference_as_percent_of_the_mean_size": 42.4, "mean_absolute_difference_in_changes_between_members_as_percent_of_their_mean_size": 16.7}, "B2GP-PLYP-D3(BJ) against ωB97M-V": {"on_each_member's_sign": {"agree": 3, "disagree": 0}, "on_each_pair's_order": {"agree": 2, "disagree": 0, "too_close_to_tell": 1}, "mean_difference": 0.133, "mean_absolute_difference_as_percent_of_the_mean_size": 40.4, "mean_absolute_difference_in_changes_between_members_as_percent_of_their_mean_size": 8.3}, "CCSD(T) against ωB97M-V": {"on_each_member's_sign": {"agree": 3, "disagree": 0}, "on_each_pair's_order": {"agree": 2, "disagree": 0, "too_close_to_tell": 1}, "mean_difference": 0.213, "mean_absolute_difference_as_percent_of_the_mean_size": 64.6, "mean_absolute_difference_in_changes_between_members_as_percent_of_their_mean_size": 8.3}}}, {"quantity": "the peak of the total cross section for ionisation by electrons, in Å²", "methods_and_checks": ["The binary-encounter-Bethe (BEB) model, on PySCF's Hartree–Fock orbitals with its threshold moved to DFT's ionisation energy, or on G₀W₀'s levels from ωB97X-D3(BJ). Both have core potentials beyond Ne. On 1 measured peak cross section of a transition metal's compound, BEB on Hartree–Fock's levels is off by 0.30 Å² (2.0%), but that is too few to judge."], "members": [{"member": "YHEt2 (X = H)", "note": "YHEt2 has 2 further Y–C contacts at a bonding distance (2.70 Å) and 2 further Y–H contacts at a bonding distance (2.35, 2.36 Å).", "BEB on Hartree–Fock's levels": 16.7, "BEB on G₀W₀'s levels": 18.6}, {"member": "YEt2(NH2) (X = NH2, amido)", "note": "YEt2(NH2) has 2 further Y–C contacts at a bonding distance (2.71 Å) and 2 further Y–H contacts at a bonding distance (2.39 Å).", "BEB on Hartree–Fock's levels": 18.9, "BEB on G₀W₀'s levels": 21.3}, {"member": "YEt2(OH) (X = OH, hydroxo)", "note": "YEt2(OH) has 2 further Y–C contacts at a bonding distance (2.73 Å) and 2 further Y–H contacts at a bonding distance (2.36 Å).", "BEB on Hartree–Fock's levels": 17.9, "BEB on G₀W₀'s levels": 20.2}], "agreement": {"BEB on G₀W₀'s levels against BEB on Hartree–Fock's levels": {"on_each_member's_sign": {"agree": 3, "disagree": 0}, "on_each_pair's_order": {"agree": 3, "disagree": 0}, "mean_difference": 2.2, "mean_absolute_difference_as_percent_of_the_mean_size": 12.3, "mean_absolute_difference_in_changes_between_members_as_percent_of_their_mean_size": 22.7}}}, {"quantity": "the mean static electronic polarisability, in Å³", "methods_and_checks": ["ωB97M-V without its VV10 term, in PySCF, with all electrons in x2c-TZVPPall and diffuse functions. The polarisability is the electronic part alone, from the dipole in small static fields. The check that follows covers only the members that are marked as within it. On 16 measured polarisabilities (of hydrides, halides, three metallocenes and OsO4), ωB97M-V is off by a mean of 0.31 Å³ (3.6%), which passes the limit of 6% that was set beforehand, as do its trends."], "members": [{"member": "YHEt2 (X = H)", "note": "YHEt2 has 2 further Y–C contacts at a bonding distance (2.70 Å) and 2 further Y–H contacts at a bonding distance (2.35, 2.36 Å).", "ωB97M-V": 14.7}, {"member": "YEt2(NH2) (X = NH2, amido)", "note": "YEt2(NH2) has 2 further Y–C contacts at a bonding distance (2.71 Å) and 2 further Y–H contacts at a bonding distance (2.39 Å).", "ωB97M-V": 15.5}, {"member": "YEt2(OH) (X = OH, hydroxo)", "note": "YEt2(OH) has 2 further Y–C contacts at a bonding distance (2.73 Å) and 2 further Y–H contacts at a bonding distance (2.36 Å).", "ωB97M-V": 14.4}]}]}